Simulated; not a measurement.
{"step": "Rh(acac)3* → Rh(acac)2* + acac*", "covered_by": "CO*, 6 in the cell, or 3.8 a nm²", "abbreviations": {"acac": "acetylacetonate, C5H7O2"}, "face": "Rh(111)", "about": "Part of a network of reactions for the thermal atomic layer deposition of Rh on itself. The slab was cut from the crystal at rev-vdW-DF2's lattice (a = 3.811 Å), and is 6.6 Å thick, with its lowest 50% of atoms held. In rev-vdW-DF2's tests of this slab with Cl, CO and an adatom, a finer k-mesh than the energies' moved an energy of adsorption by up to 0.01 eV (0.6%), a wider cell (where the site was the same) by 0.04 eV (2.1%), and more held layers by 0.06 eV (3.0%), where the percentages are of those energies' mean size. The clean slab has no moment in rev-vdW-DF2, but r²SCAN+rVV10 has a magnetic state that is 3 meV an atom lower, which isn't used.", "method": "Plane-wave PAW DFT in our DFT code. rev-vdW-DF2 made the structures and vibrations, from starts that learned potentials proposed, and r²SCAN+rVV10, optB88-vdW and RPBE are single points on those structures. optB88-vdW is close kin to rev-vdW-DF2, so their agreement shows little. RPBE has no dispersion, so it binds large fragments too weakly, to the slab and to each other. A star marks what is adsorbed. Energies are electronic, with no zero-point energy unless they say so. PET-MAD ran with D3 dispersion. The slab is Rh100, with its lowest 50 atoms held, in a cell of 1.57 nm² by 27.5 Å, with a dipole correction. Its k-mesh is 2×2 shifted for structures and 3×3 for energies, which are extrapolated from a Gaussian smearing of 0.2 eV. Each energy had a search for lower electronic states. rev-vdW-DF2's also tested for a magnet, and the other methods have spin only where it found one. In a bond or a structure the slab's atoms are marked (s) and the layer's (l), and z is from the slab's highest atom under the layer alone. Atoms count as bonded within 1.22 times the sum of their covalent radii plus 0.1 Å, and hollows of different stacking aren't told apart. Wavenumbers are with the slab held still, so by the reduced mass the stretch of a bond to one of its atoms is too low, by up to about half where that atom is much the lighter. The layer is held still too, so the stretch of a heavy atom's bond to one of its light atoms can be several times too low. The layer's copies are spectators, and whatever the equation names is added to them. Every structure has that same count, which stay whole on the slab but are arranged anew, and its energy is taken against the layer alone, as its own search arranged it, which needn't be the lowest way. What is added can squeeze the spectators into the rest of a small cell, which can cost more than on a wide face at this coverage. Only a metal atom that is added, bare or in a complex, may bond to spectators, and not if one of its ligands is their like. Any other bond to one counts as another species, and so as another step. Whether such a layer would form, or last at a process's temperature, isn't tested here. Each reactant and product is at its lowest found, in a cell of its own with the whole layer. But Rh(acac)3* was sought by landing the free molecule, so a lower form may lie behind a barrier. A path may pass through such a form, and the values still count from the given one.", "the_layer_alone_in_rev-vdW-DF2": {"copies_by_their_bonds": {"C to 3 Rh": 6}}, "search": "The learned potential PET-MAD began 64 scans, tried tops in 144 further arrangements of the spectators, and refined the lowest. DFT tried 2 of its lowest paths, and a lower one may exist. Moves between sites, of the spectators too, are taken to be faster than the step.", "known_errors": ["Against 15 barriers of small molecules on Ru, Rh, Ir and NiAl, derived from measurements (three are those of functionals that match molecular beams, one of them RPBE), the mean absolute error was 0.41 eV (46% of the mean size) in rev-vdW-DF2, 0.50 (55%) in r²SCAN+rVV10, 0.35 (39%) in optB88-vdW and 0.16 (18%) in RPBE. On average rev-vdW-DF2 put the 7 from the gas 0.56 eV (77%) too low, the 5 splittings on the surface 0.29 eV (31%) too low and the 3 recombinations 0.28 eV (22%) too high. In rev-vdW-DF2, 29 differences between them of over 0.2 eV (0.87 on average) were 58% off, and 86% had the right sign. So rev-vdW-DF2 missed our pass mark (0.2 eV and 25%, with differences under 50% off and 85% right in sign). RPBE met it. Trends between faces are barely tested. No measured case had a halogen, a precursor or a large ligand, or was on Mo or a silicide.", "In all 26 whole reactions that were checked against tabulated enthalpies (of metal halides, carbonyls and RuO₄), all four methods put the way from the gaseous precursor to the film too far uphill, by a mean 1.6 to 1.9 eV a molecule (47% to 57% of the mean size). Their spread doesn't show this error, and how it's shared among the steps is unknown.", "That check is of clean faces. Among spectators only two values were checked, water's binding among O on Ru and CO's barrier to burning among O on Rh (with 0.44 of a layer, against the measured 0.5), and the mean absolute error was 0.18 eV (20% of the mean size) in rev-vdW-DF2, 0.33 (37%) in r²SCAN+rVV10, 0.18 (21%) in optB88-vdW and 0.27 (30%) in RPBE. These are too few for a pass.", "A lower arrangement may exist. A fragment that is no step's reactant has seldom had such a start.", "Of 161 random states and tops on covered faces, a search twice as long from another seed found one lower by over 0.1 eV for 29 (18%), by 1.12 eV at most, and only a higher one for 25. It found one for 1 of the 2 that had none.", "In 14 random cases with no spin in the narrower cells, VASP's r²SCAN+rVV10 gave the saddles' heights over their two ends within 0.008 eV of this program's on average (1.0% of their mean size), and 0.04 eV at worst."], "outcome": "The top is a saddle that was converged on DFT's forces, with a negative curvature along its mode. DFT relaxations from its two sides gave the structures before and after it. Those could stop at 0.05 eV/Å, so either may be a shelf and no true minimum. It's the highest point of a path of several stages, not all of which DFT followed. The reactants are still whole on both sides of this saddle, so it only changes how they're bound. A further search went on from there towards the products, and its top lies 0.49 eV lower in rev-vdW-DF2.", "top_above_the_reactants_eV": {"covered": {"rev-vdW-DF2": 1.22, "r²SCAN+rVV10": 1.33, "optB88-vdW": 1.19, "RPBE": 1.21, "range": "0.14 eV, 11% of their mean size (0.14 eV without RPBE)"}}, "top_above_the_free_molecule_eV": {"covered": {"rev-vdW-DF2": -1.74, "r²SCAN+rVV10": -2.54, "optB88-vdW": -1.96, "RPBE": 2.86, "range": "5.40 eV, 237% of their mean size (0.80 eV without RPBE)", "signs": "differ, but only by RPBE's"}}, "rates": {"about": "By transition-state theory, at kT/h over the highest in free energy of the top and the two sides, with no tunnelling, diffusion or count of equivalent paths. Where two fragments meet, a constant is per site, and is to be multiplied by both coverages. The adsorbate's atoms vibrate harmonically on a rigid slab, with imaginary modes and those under 50 cm⁻¹ raised to that, which understates the entropy of what is loosely bound. They leave out the layer's own vibrations and the entropy of its arrangements. The products apart have no energy here, so no rise to them is counted.", "°C": [200, 300, 400], "forward": {"rev-vdW-DF2_zero_point_change_to_the_top_eV": -0.04, "rev-vdW-DF2_prefactor_over_the_top_at_300_°C_per_s": "1.5e+13", "log10_rate_constant_per_s": {"rev-vdW-DF2": [0.5, 2.8, 4.4], "r²SCAN+rVV10": [-0.6, 1.9, 3.6], "optB88-vdW": [0.9, 3.1, 4.6], "RPBE": [0.6, 2.9, 4.5], "range": [1.5, 1.2, 1.0], "range_without_RPBE": [1.5, 1.2, 1.0]}}, "from_the_gas": {"about": "Of an ideal gas that is trapped at every collision, and then either leaves or takes this step, on 15 sites a nm². It assumes a free way to where the path begins, which may be a ready hole in the layer, so the real chance may be orders of magnitude lower.", "collisions_per_site_and_s_at_10_Pa": [4000.0, 3700.0, 3400.0], "log10_chance_per_collision_if_the_way_in_is_free": {"rev-vdW-DF2": [0.0, 0.0, 0.0], "r²SCAN+rVV10": [0.0, 0.0, 0.0], "optB88-vdW": [0.0, 0.0, 0.0], "RPBE": [-39.7, -34.4, -30.7], "range": [39.7, 34.4, 30.7], "range_without_RPBE": [0.0, 0.0, 0.0]}}}, "in_rev-vdW-DF2": {"apart": {"Rh(acac)3*": "C to 1 Rh (×5); O to 1 Rh (×3)"}, "along_the_path": {"before": {"eV_against_the_top_on_the_structures_mesh": -0.23, "parting_Rh1–O43_Å": 2.27, "bonded": "C to 1 Rh (×5); O to 1 Rh (×2); O to 2 Rh"}, "top": {"eV_against_the_top_on_the_structures_mesh": 0.0, "parting_Rh1–O43_Å": 2.32, "bonded": "Rh to 1 Rh; C to 1 Rh (×5); O to 1 Rh (×2); O to 2 Rh"}, "after": {"eV_against_the_top_on_the_structures_mesh": -0.14, "parting_Rh1–O43_Å": 2.13, "bonded": "Rh to 1 Rh; C to 1 Rh (×5); O to 1 Rh (×2); O to 2 Rh"}}, "at_the_top": {"bonds_to_the_slab_Å": {"Rh1–Rh(s)": [3.0], "C8–Rh(s)": [2.16], "C10–Rh(s)": [2.14], "O15–Rh(s)": [2.11], "C34–Rh(s)": [2.27], "O35–Rh(s)": [2.2, 2.2], "C36–Rh(s)": [2.15], "C38–Rh(s)": [2.26], "O43–Rh(s)": [2.08]}, "own_bonds_Å": {"C2–C6": 1.5, "Rh1–O7": 2.01, "C6–O7": 1.27, "C6–C8": 1.46, "C8–C10": 1.49, "C10–C11": 1.51, "Rh1–O15": 2.01, "C10–O15": 1.39, "C16–C20": 1.51, "Rh1–O21": 2.0, "C20–O21": 1.29, "C20–C22": 1.39, "C22–C24": 1.42, "C24–C25": 1.5, "Rh1–O29": 2.01, "C24–O29": 1.28, "C30–C34": 1.5, "C34–O35": 1.32, "C34–C36": 1.47, "C36–C38": 1.45, "C38–C39": 1.51, "Rh1–O43": 2.32, "C38–O43": 1.33}, "bader_charge_e": -0.46, "bader_charges_e": {"Rh1": 1.1, "C2": 0.01, "C6": 0.79, "O7": -1.05, "C8": -0.13, "C10": 0.44, "C11": 0.03, "O15": -0.95, "C16": 0.02, "C20": 0.7, "O21": -1.04, "C22": -0.05, "C24": 0.76, "C25": 0.01, "O29": -1.05, "C30": 0.02, "C34": 0.62, "O35": -1.0, "C36": -0.09, "C38": 0.59, "C39": 0.0, "O43": -1.02}, "work_function_eV": {"the_layer_alone": 6.52, "with_it": 4.75}, "moment_of_the_cell_μB": 0.76, "wavenumbers_cm-1": "71i 44 55 69 74 91 97 97 103 108 116 128 137 149 162 163 165 177 184 188 195 197 205 222 223 241 251 260 263 277 283 298 303 324 324 366 386 390 406 430 451 460 467 490 506 534 558 561 578 605 631 642 665 678 778 804 806 858 860 899 922 936 939 944 965 971 975 982 992 993 999 1004 1011 1013 1018 1085 1125 1168 1170 1184 1187 1250 1257 1297 1333 1341 1343 1344 1348 1349 1351 1378 1381 1392 1403 1410 1411 1412 1417 1419 1420 1422 1422 1431 1441 1487 1495 1533 2824 2901 2917 2917 2935 2952 2955 2969 2972 3005 3005 3012 3021 3036 3041 3054 3056 3063 3063 3068 3105", "to_the_nearest_spectators_Å": ["H28–O(l) 2.25", "H33–O(l) 2.37", "H13–O(l) 2.42"], "structure_Å": "Rh1 0.00 0.00 2.94; C2 -4.28 0.37 3.17; H3 -5.02 0.89 2.54; H4 -4.36 0.78 4.19; H5 -4.50 -0.70 3.21; C6 -2.87 0.61 2.70; O7 -2.00 -0.21 3.10; C8 -2.57 1.85 1.99; H9 -3.39 2.57 2.16; C10 -1.27 2.55 2.03; C11 -1.13 3.62 3.09; H12 -0.21 4.21 2.96; H13 -2.00 4.29 3.09; H14 -1.08 3.11 4.07; O15 -0.12 1.77 2.00; C16 0.68 -2.49 6.34; H17 1.52 -2.57 7.04; H18 0.52 -3.46 5.86; H19 -0.24 -2.24 6.89; C20 0.93 -1.44 5.29; O21 -0.05 -1.30 4.46; C22 2.11 -0.71 5.29; H23 2.79 -0.86 6.12; C24 2.51 0.28 4.35; C25 3.70 1.13 4.66; H26 3.58 2.11 4.18; H27 3.83 1.24 5.74; H28 4.61 0.67 4.25; O29 1.92 0.52 3.23; C30 -2.74 -4.14 3.20; H31 -2.61 -5.23 3.23; H32 -2.45 -3.73 4.19; H33 -3.80 -3.90 3.03; C34 -1.86 -3.51 2.17; O35 -2.24 -2.35 1.67; C36 -0.46 -3.95 2.11; H37 -0.35 -4.96 2.53; C38 0.78 -3.21 2.11; C39 1.99 -3.86 2.75; H40 1.92 -4.95 2.81; H41 2.92 -3.57 2.22; H42 2.10 -3.44 3.76; O43 0.91 -1.89 1.95; Rh(s) 0.07 0.91 0.09; Rh(s) -2.68 0.94 0.03; Rh(s) -1.28 3.24 0.01; Rh(s) -2.60 -3.79 0.05; Rh(s) -1.27 -1.41 -0.06; Rh(s) 0.12 -3.82 0.04; Rh(s) 1.41 -1.44 -0.02; O(l) 5.27 -0.74 2.62; O(l) -5.80 -2.66 2.70; O(l) -1.33 6.55 2.52"}}, "notes": ["The clean face's top is no saddle.", "In RPBE the reactant lies above the free molecule at this structure, so barriers and rates from that state mean little there."], "doubts": ["The barrier to getting through the layer from the gas has no estimate here, and may be what limits this step.", "Some of these results are doubtful; see the notes after them."], "notes_on_the_results": {"doubts": ["The top has a moment, but r²SCAN+rVV10 would make the whole slab a magnet. So that method ran without spin, and its energy includes rev-vdW-DF2's change with spin, of -0.03 eV.", "The clean face's top has a moment, but r²SCAN+rVV10 would make the whole slab a magnet. So that method ran without spin, and its energy includes rev-vdW-DF2's change with spin, of -0.07 eV."]}, "run_times": ["a search for a fragment's layers with the learned potential PET-MAD (162 atoms): 3,281 s on 16 vCPUs (AMD EPYC).", "anneals by molecular dynamics, and relaxations with a learned potential, and not DFT (112 atoms): 115 s on one shared H100.", "relaxations with a learned potential, and not DFT (112 atoms): 1 s on one shared H100.", "rev-vdW-DF2 relaxation of a slab in our DFT code, 4 runs (112 atoms): 135 to 234 s each on 16 vCPUs (AMD EPYC, Intel Xeon).", "rev-vdW-DF2 single point on a slab in our DFT code, with a search for lower electronic states, 4 runs (112 to 155 atoms): 140 to 4,541 s each on 16 vCPUs (AMD EPYC, Intel Xeon).", "a search for a fragment's poses with the learned potential PET-MAD (143 atoms): 920 s on 16 vCPUs (AMD EPYC).", "a search for a step's saddles with the learned potential PET-MAD, 4 runs (143 to 155 atoms): 3,641 to 12,338 s each on 16 vCPUs (AMD EPYC, Intel Xeon).", "a search for a fragment's poses among spectators with the learned potential PET-MAD (155 atoms): 1,740 s on 16 vCPUs (Intel Xeon).", "a run of our DFT code that needed more memory (155 atoms): 5,719 s on 16 vCPUs (AMD EPYC).", "rev-vdW-DF2 search for a saddle and its ends in our DFT code, with the learned potential PET-MAD choosing the steps (155 atoms): 2,437 s on 32 vCPUs (AMD EPYC).", "r²SCAN+rVV10 single point on a slab in our DFT code, with a search for lower electronic states, 2 runs (112 to 155 atoms): 621 to 2,343 s each on 16 vCPUs (AMD EPYC, Intel Xeon).", "optB88-vdW single point on a slab in our DFT code, with a search for lower electronic states (112 atoms): 160 s on 16 vCPUs (AMD EPYC).", "RPBE single point on a slab in our DFT code, with a search for lower electronic states (112 atoms): 92 s on 16 vCPUs (AMD EPYC).", "rev-vdW-DF2 search for a saddle and its ends in our DFT code, with the learned potential PET-MAD choosing the steps (155 atoms): 2,413 s on 16 vCPUs (AMD EPYC).", "rev-vdW-DF2 single point on a slab in our DFT code, with a search for lower electronic states (155 atoms): 740 s on 32 vCPUs (AMD EPYC).", "optB88-vdW single point on a slab in our DFT code, with a search for lower electronic states (155 atoms): 697 s on 32 vCPUs (AMD EPYC).", "RPBE single point on a slab in our DFT code, with a search for lower electronic states (155 atoms): 621 s on 32 vCPUs (AMD EPYC).", "rev-vdW-DF2 force constants of an adsorbate by finite differences in our DFT code, 8 runs (155 atoms): 2,070 to 6,228 s each on 16 vCPUs (AMD EPYC, Intel Xeon)."]}